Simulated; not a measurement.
{"material": "amorphous SiO₂/largely crystalline HfO₂ with an oxide layer of 75% Ga and 25% Sn", "family": "dipole layers between amorphous silica and largely crystalline hafnia", "design": {"dopant": "Ga", "codopant": "Sn", "share": 25}, "added_cations_1e14_per_cm2": {"Ga": 5.44, "Sn": 1.81}, "method": "Learned potentials made this structure. NEP89 quenched the two films, and PET-MAD relaxed them, and then, with every mass set to 25 u, melted the middle of the stack at 5000 K, held it at 3200 K for 4.5 ps, cooled it to 1400 K in 9 ps and then to 100 K, and relaxed it. r²SCAN at 500 eV (PAW, Γ point, dipole correction) then relaxed it for up to 12 steps, towards 0.12 eV/Å. Atoms tagged 0 stayed where the potentials put them, and those tagged 2 moved as one body. The undoped stacks' and crystalline oxides' values were calculated beforehand in the DFT code, with the same PAW files. A threshold shift is the vacuum step of a blank, which is the same stack with a layer of HfO₂, less this stack's.", "check_against_measurements": "This method missed its check: for six elements, differences between mean shifts were 0.32 V off, where 0.25 was allowed and predicting no change gives 0.44. That supports a large change's direction, and not its size. The other quantities are unchecked. No measured shift was compared for Ga. No measured shift was compared for Sn.", "limits": "There is no silicon channel, gate metal or fixed charge, and the layer was put at the interface by hand. The potentials have no explicit long-range electrostatics. PET-MAD's energies favour large dipoles more than r²SCAN's do, so it probably exaggerates differences between layers. The slab's free faces can set its gap. The melt's height is fixed by an assumed volume for each oxide, which the added thickness mostly repeats.", "note": "This is one small glass. Its step scatters from glass to glass by 0.6 to 1.2 V, depending on the layer, so only the mean of many is a prediction. A state's shares are as the DFT code divides it among the atoms, and another division would give other shares.", "zero_of_the_shifts": "The blank only adds HfO₂ to HfO₂, which should shift nothing, yet its vacuum step lies 0.26 ± 0.05 V from that of the stack with no layer, for an unknown cause. So the zero of these shifts is unsure by about that much, and those from the blank were mostly more negative than the measured ones.", "threshold_shift_of_all_cells_V": {"mean": 0.078, "standard_error": 0.067, "cells": 119, "mean_from_the_stack_with_no_layer": 0.344}, "r2SCAN": {"vacuum_step_hafnia_less_silica_eV": -0.637, "slab_gap_eV": 3.127, "highest_filled_state_shares": {"O": 0.96, "Si": 0.0, "Hf": 0.04, "Ga": 0.0, "Sn": 0.0}, "lowest_empty_state_shares": {"O": 0.59, "Si": 0.02, "Hf": 0.09, "Ga": 0.13, "Sn": 0.16}, "threshold_shift_V": -0.13, "largest_force_left_eV_per_angstrom": 0.058, "dopants": {"Ga": {"effective_coordination_number": 4.33, "oxygen_bond_angstrom": 1.895, "share_of_its_oxygens_on_Si": 0.38, "share_of_its_oxygens_on_Hf": 0.67}, "Sn": {"effective_coordination_number": 5.38, "oxygen_bond_angstrom": 2.044, "share_of_its_oxygens_on_Si": 0.1, "share_of_its_oxygens_on_Hf": 0.8}}, "Si_O_Si_bridges": 41, "oxygens_on_one_Si": 14, "O_O_bonds": 0}, "structure_from_the_learned_potentials": {"cell_angstrom": [10.5, 10.5, 29.0], "elements": "O Si Si O O Si Si O O Si O O O O O O Si Si O O O O O Si O O O O O Si O O Si Si Si O O O O O Si O Si O O Si O Si O O O O O O Si Si Si O Si O Si O O O O O Si Si Si O O O O O Hf O O O O O Hf O Hf O Hf O O O O Hf O O O O O Hf O Hf Hf O Hf O O Hf Hf O O O O Hf O O Hf O O Hf Hf O Hf Hf O Hf Hf O O O Hf O O O O Hf O Hf O O Hf Hf O O O O O O O Ga O Ga Ga Ga Sn O Ga O O O O O O O Ga O O O Sn", "tags": "100010010110110111110011000011111010011100101100100110011100101100100111222212212121221211222221122221211212112212211212111111212112211222111111111111111111111111111", "positions_angstrom": [[0.41, 3.869, 10.384], [0.858, 0.258, 6.63], [0.683, 7.931, 6.282], [0.767, 7.976, 7.912], [4.802, 4.996, 12.654], [5.648, 7.048, 6.536], [1.409, 3.101, 6.695], [5.978, 3.211, 14.932], [6.904, 7.275, 5.484], [2.998, 1.266, 13.922], [9.738, 9.912, 12.308], [8.52, 2.298, 8.157], [2.841, 3.005, 13.751], [4.241, 0.346, 10.501], [2.857, 6.079, 8.001], [2.6, 0.398, 12.6], [2.165, 6.928, 11.962], [4.982, 6.24, 11.632], [2.594, 5.608, 18.73], [1.928, 1.661, 10.527], [10.346, 3.455, 6.436], [1.143, 9.414, 5.748], [2.086, 1.0, 15.224], [10.094, 8.63, 11.432], [4.306, 6.373, 5.88], [8.108, 4.556, 6.936], [7.948, 8.412, 7.568], [8.141, 2.042, 5.684], [8.938, 7.52, 11.53], [7.622, 2.557, 9.511], [8.774, 4.993, 11.652], [2.05, 9.464, 10.225], [7.051, 5.881, 16.324], [8.178, 8.204, 5.948], [5.848, 0.155, 10.574], [1.36, 10.481, 8.152], [1.685, 6.778, 5.754], [4.585, 6.04, 10.069], [6.321, 9.443, 9.568], [0.976, 8.005, 12.097], [8.206, 0.493, 6.238], [6.148, 6.028, 7.684], [9.667, 3.659, 11.423], [6.993, 0.261, 7.332], [4.575, 0.971, 14.254], [2.696, 0.295, 10.946], [1.627, 2.932, 8.282], [8.802, 3.104, 6.761], [10.073, 9.068, 9.873], [5.395, 8.51, 7.266], [6.852, 3.969, 9.187], [8.649, 2.588, 10.77], [2.006, 6.37, 10.454], [9.749, 0.4, 6.752], [2.838, 5.842, 6.407], [1.726, 3.092, 9.848], [8.066, 6.291, 10.983], [6.56, 6.594, 11.562], [6.639, 9.308, 8.001], [1.596, 1.596, 6.062], [9.659, 4.534, 16.065], [2.412, 4.269, 6.122], [7.007, 0.518, 15.262], [6.511, 1.483, 9.921], [9.667, 7.594, 5.758], [8.064, 9.692, 5.243], [3.124, 5.619, 9.537], [0.899, 9.18, 9.003], [7.376, 5.182, 8.253], [8.164, 6.119, 9.351], [10.373, 3.218, 12.81], [3.015, 4.062, 9.98], [4.553, 6.522, 21.946], [4.223, 8.271, 23.757], [3.075, 10.022, 23.331], [7.032, 4.772, 23.71], [0.594, 7.189, 17.156], [9.476, 8.274, 23.754], [7.075, 10.025, 21.751], [10.288, 7.962, 14.736], [0.411, 1.272, 22.224], [10.033, 4.693, 17.642], [5.668, 4.771, 22.232], [8.693, 6.74, 19.178], [3.078, 3.021, 23.328], [1.78, 4.777, 23.707], [3.203, 5.357, 15.764], [7.081, 6.516, 21.749], [0.521, 4.929, 15.167], [4.523, 4.328, 14.467], [4.551, 3.022, 21.938], [4.549, 10.024, 21.946], [9.802, 6.525, 21.941], [1.778, 1.272, 23.697], [9.476, 4.777, 23.757], [1.553, 9.995, 19.698], [3.046, 0.742, 19.15], [8.331, 6.522, 23.334], [5.666, 1.274, 22.236], [9.474, 1.268, 23.752], [8.329, 3.023, 23.339], [4.308, 0.274, 17.068], [1.825, 3.026, 21.744], [0.012, 2.997, 19.135], [4.211, 7.37, 15.842], [7.081, 3.022, 21.753], [8.445, 5.503, 15.584], [9.801, 3.026, 21.949], [1.581, 2.973, 17.77], [8.737, 1.306, 16.227], [9.795, 10.022, 21.936], [7.034, 8.272, 23.703], [7.46, 5.133, 19.455], [1.825, 10.019, 21.744], [1.83, 6.521, 21.744], [7.623, 1.495, 19.31], [4.084, 6.765, 19.573], [4.22, 1.276, 23.757], [4.748, 10.024, 19.025], [3.078, 6.521, 23.332], [6.359, 9.653, 17.8], [5.508, 1.678, 16.11], [0.286, 6.442, 18.975], [7.585, 8.826, 14.229], [8.757, 9.335, 17.099], [3.244, 8.668, 19.685], [0.416, 4.776, 22.23], [5.537, 5.224, 19.983], [1.782, 8.274, 23.701], [9.313, 3.039, 15.597], [0.298, 4.764, 20.09], [8.329, 10.021, 23.333], [7.032, 1.276, 23.712], [7.696, 8.613, 18.885], [5.833, 8.257, 19.955], [4.222, 4.768, 23.752], [0.415, 8.275, 22.226], [5.664, 8.273, 22.232], [1.257, 10.163, 17.61], [0.511, 1.26, 20.09], [8.42, 3.384, 19.561], [8.437, 10.24, 19.584], [7.132, 7.37, 16.943], [3.906, 2.933, 16.715], [9.474, 1.645, 18.005], [9.28, 9.35, 13.923], [6.888, 4.908, 17.607], [7.059, 9.015, 16.048], [1.238, 4.028, 13.609], [6.042, 10.032, 13.808], [0.151, 9.014, 16.436], [5.718, 5.9, 15.333], [1.164, 6.701, 14.916], [1.788, 5.829, 13.181], [7.0, 1.856, 17.445], [3.772, 7.296, 12.181], [5.763, 1.032, 19.95], [6.292, 10.331, 12.072], [9.957, 0.061, 15.202], [4.474, 7.33, 17.743], [2.819, 4.377, 17.347], [5.284, 8.87, 15.113], [2.429, 7.952, 15.289], [0.494, 8.225, 19.932], [2.551, 1.26, 17.168]]}, "structure_after_r2SCAN": {"cell_angstrom": [10.5, 10.5, 29.0], "elements": "O Si Si O O Si Si O O Si O O O O O O Si Si O O O O O Si O O O O O Si O O Si Si Si O O O O O Si O Si O O Si O Si O O O O O O Si Si Si O Si O Si O O O O O Si Si Si O O O O O Hf O O O O O Hf O Hf O Hf O O O O Hf O O O O O Hf O Hf Hf O Hf O O Hf Hf O O O O Hf O O Hf O O Hf Hf O Hf Hf O Hf Hf O O O Hf O O O O Hf O Hf O O Hf Hf O O O O O O O Ga O Ga Ga Ga Sn O Ga O O O O O O O Ga O O O Sn", "tags": "100010010110110111110011000011111010011100101100100110011100101100100111222212212121221211222221122221211212112212211212111111212112211222111111111111111111111111111", "positions_angstrom": [[0.34, 3.875, 10.345], [0.858, 0.258, 6.63], [0.683, 7.931, 6.282], [0.767, 7.976, 7.912], [4.765, 4.907, 12.574], [5.648, 7.048, 6.536], [1.409, 3.101, 6.695], [5.824, 3.139, 14.943], [6.904, 7.275, 5.484], [2.859, 1.228, 13.882], [9.653, 9.9, 12.266], [8.52, 2.298, 8.157], [2.742, 2.953, 13.69], [4.187, 0.387, 10.434], [2.857, 6.079, 8.001], [2.523, 0.357, 12.551], [2.114, 6.91, 11.975], [4.954, 6.202, 11.63], [2.344, 5.519, 18.597], [1.872, 1.68, 10.526], [10.346, 3.455, 6.436], [1.143, 9.414, 5.748], [1.919, 0.972, 15.16], [10.073, 8.621, 11.42], [4.306, 6.373, 5.88], [8.108, 4.556, 6.936], [7.948, 8.412, 7.568], [8.141, 2.042, 5.684], [8.934, 7.49, 11.525], [7.6, 2.546, 9.498], [8.72, 4.96, 11.649], [2.041, 9.46, 10.212], [6.884, 5.804, 16.217], [8.178, 8.204, 5.948], [5.79, 0.171, 10.539], [1.36, 10.481, 8.152], [1.685, 6.778, 5.754], [4.555, 6.058, 10.064], [6.293, 9.451, 9.561], [0.959, 8.026, 12.096], [8.206, 0.493, 6.238], [6.148, 6.028, 7.684], [9.616, 3.633, 11.403], [6.993, 0.261, 7.332], [4.424, 0.918, 14.228], [2.653, 0.31, 10.911], [1.627, 2.932, 8.282], [8.802, 3.104, 6.761], [10.066, 9.064, 9.862], [5.395, 8.51, 7.266], [6.852, 3.969, 9.187], [8.609, 2.55, 10.764], [1.978, 6.414, 10.44], [9.749, 0.4, 6.752], [2.838, 5.842, 6.407], [1.676, 3.111, 9.846], [8.039, 6.274, 10.987], [6.531, 6.572, 11.564], [6.639, 9.308, 8.001], [1.596, 1.596, 6.062], [9.471, 4.424, 15.966], [2.412, 4.269, 6.122], [6.808, 0.446, 15.231], [6.47, 1.487, 9.885], [9.667, 7.594, 5.758], [8.064, 9.692, 5.243], [3.091, 5.639, 9.543], [0.899, 9.18, 9.003], [7.376, 5.182, 8.253], [8.155, 6.118, 9.354], [10.328, 3.16, 12.766], [2.954, 4.091, 10.011], [4.325, 6.33, 21.825], [3.994, 8.08, 23.636], [2.846, 9.83, 23.21], [6.803, 4.58, 23.589], [0.342, 7.083, 17.01], [9.248, 8.083, 23.633], [6.846, 9.834, 21.63], [10.067, 7.892, 14.628], [0.182, 1.08, 22.103], [9.84, 4.582, 17.542], [5.439, 4.58, 22.111], [8.466, 6.636, 19.067], [2.849, 2.83, 23.207], [1.551, 4.586, 23.586], [3.065, 5.244, 15.671], [6.852, 6.324, 21.628], [0.35, 4.842, 15.098], [4.42, 4.259, 14.388], [4.322, 2.83, 21.817], [4.32, 9.833, 21.825], [9.573, 6.334, 21.82], [1.55, 1.08, 23.576], [9.247, 4.586, 23.636], [1.327, 9.825, 19.589], [2.829, 0.595, 19.084], [8.102, 6.331, 23.213], [5.437, 1.082, 22.114], [9.245, 1.076, 23.631], [8.1, 2.831, 23.218], [4.094, 0.181, 17.008], [1.597, 2.834, 21.623], [-0.185, 2.859, 19.074], [4.022, 7.282, 15.743], [6.852, 2.831, 21.632], [8.274, 5.41, 15.478], [9.573, 2.834, 21.828], [1.378, 2.861, 17.706], [8.539, 1.207, 16.18], [9.566, 9.83, 21.815], [6.806, 8.08, 23.582], [7.228, 5.045, 19.357], [1.597, 9.828, 21.622], [1.601, 6.33, 21.623], [7.402, 1.421, 19.29], [3.858, 6.622, 19.464], [3.991, 1.085, 23.635], [4.528, 9.887, 18.951], [2.849, 6.329, 23.211], [6.119, 9.518, 17.71], [5.313, 1.605, 16.106], [0.052, 6.289, 18.84], [7.382, 8.786, 14.132], [8.544, 9.284, 17.014], [3.022, 8.514, 19.578], [0.188, 4.584, 22.108], [5.294, 5.062, 19.853], [1.553, 8.082, 23.58], [9.12, 2.93, 15.514], [0.094, 4.637, 19.983], [8.1, 9.83, 23.212], [6.803, 1.085, 23.59], [7.48, 8.512, 18.79], [5.618, 8.092, 19.846], [3.993, 4.576, 23.63], [0.186, 8.084, 22.105], [5.435, 8.082, 22.111], [1.058, 10.05, 17.501], [0.285, 1.087, 19.979], [8.214, 3.325, 19.467], [8.196, 10.15, 19.481], [6.967, 7.291, 16.832], [3.722, 2.84, 16.701], [9.26, 1.554, 17.949], [9.073, 9.299, 13.825], [6.689, 4.832, 17.492], [6.845, 8.938, 15.958], [1.16, 4.002, 13.576], [5.851, 10.014, 13.765], [-0.082, 8.935, 16.334], [5.565, 5.848, 15.213], [0.926, 6.642, 14.915], [1.675, 5.789, 13.138], [6.798, 1.753, 17.426], [3.733, 7.229, 12.23], [5.544, 0.892, 19.869], [6.178, 10.36, 12.05], [9.762, -0.005, 15.12], [4.27, 7.204, 17.636], [2.622, 4.271, 17.249], [5.083, 8.799, 15.028], [2.23, 7.862, 15.234], [0.263, 8.065, 19.804], [2.346, 1.16, 17.118]]}, "run_times": ["melt and quench of 2 cells with the learned potential PET-MAD, 64 runs (165 atoms): 4,170 to 7,216 s each on 4 vCPUs (AMD EPYC).", "r²SCAN relaxation, 128 runs (165 atoms): 129 to 1,462 s each on 16 vCPUs (AMD EPYC, Intel Xeon).", "HSE06 single point, 4 runs (165 atoms): 573 to 1,313 s each on 16 vCPUs (AMD EPYC, Intel Xeon)."]}